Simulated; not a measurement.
{"formula": "Fe7GaAl4", "space_group": "P-3m1", "property": "plasma frequency and Fermi velocity", "method": {"name": "r²SCAN", "program": "The DFT code and BoltzTraP2 26.3.1", "known_error": "In our tests on 28 metals, its plasma frequencies missed the measured ones by 13% in the median and were mostly too high, most of all in the magnets Fe and FeSn, at 1.7 and 2.6 times the measured."}, "notes": ["BoltzTraP2 interpolated the bands from 8296 irreducible k-points. The sums over the Fermi surface are at 300 K, without spin–orbit coupling. The plasma frequency is Drude's, unscreened. All electrons are taken to have one mean free path λ, which isn't calculated. Correlations that make electrons heavier are left out.", "These are the figures of the magnetic order that is given, and can change much with that order.", "The remaining notes are on the crystal's structure and ground state.", "r²SCAN puts the magnetic metals Cr, Fe and Co too low in energy beside many of their compounds, so one that has been made can seem unstable, most of all where that element is among its competing phases.", "r²SCAN can give a metal moments that are too large, or that the real one lacks, and can choose the wrong order."], "caution": "The crystal's structure or ground state is in some doubt; see the notes after the results.", "values": {"plasma_frequency_eV": 5.37, "rms_fermi_velocity_1e5_m_per_s": 5.42, "resistivity_times_mean_free_path_1e-16_ohm_m2": 12.4, "lowest_plasma_frequency_eV": 4.63, "highest_plasma_frequency_eV": 5.71, "resistivity_times_mean_free_path_along_best_axis_1e-16_ohm_m2": 11.2, "resistivity_times_mean_free_path_along_worst_axis_1e-16_ohm_m2": 15.8, "spin_polarisation_of_current_percent": 84}, "structure": {"cell": {"a": 4.139, "c": 10.208}, "sites": [["Fe", "1a", 0, 0, 0], ["Fe", "2c", 0, 0, 0.2373], ["Fe", "2d", "1/3", "2/3", 0.1836], ["Fe", "2d", "1/3", "2/3", 0.4247], ["Ga", "1b", 0, 0, 0.5], ["Al", "2d", "1/3", "2/3", 0.6689], ["Al", "2d", "1/3", "2/3", 0.923]], "relaxed_in": "r²SCAN", "starting_structure": "a calculated one from the Alexandria database"}, "ground_state": {"method": "r²SCAN", "program": "dft", "energy_above_hull_meV_per_atom": 45, "magnetic_order": "ferromagnetic"}, "notes_on_the_results": {"notes": ["The plasma frequency is 5.71 eV in the ab plane and 4.63 along c, with a root mean square of 5.37.", "The resistivity times λ is 11.2 × 10⁻¹⁶ Ω m² in the ab plane and 15.8 along c, with a harmonic mean of 12.4.", "The mean plasma frequency is 5.16 eV for the majority spin and 1.51 eV for the minority spin, which add in squares. In these sums the two spins have 0.15 and 0.32 states per eV and atom, with root-mean-square velocities of 9.10 and 1.86 × 10⁵ m/s. With one relaxation time, the current's spin polarisation is 84%, in favour of the majority spin.", "The remaining notes are on the crystal's structure and ground state.", "In its magnetic order, a distortion strains the crystal by up to 2.1% and shifts atoms by up to 0.01 Å, which is averaged out in the structure that is given.", "The search for the ground state has two passes, and its times and messages cover both. That descent is used where it ends clearly lower. The competing phases had no such descent, so a magnetic one may have a lower state too, which would raise the crystal against it.", "The filling of the orbitals can lower the symmetry, and so split sites and k-points that would be equivalent. The space group, polarity and names of k-points here are those of the structure with any slight distortion averaged out. To within 0.01 Å, the relaxed atoms themselves have the space group C2/m."]}, "run_times": {"this_property": ["r²SCAN single point with band energies, 16 runs (12 atoms, 576 k-points, spin-polarised): from 2.0 min (bands at 336 k-points) to 4.3 min (bands at 418 k-points) on 4 vCPUs (Intel Xeon), summing to 43 min.", "r²SCAN single point with band energies, 18 runs (12 atoms, 576 k-points, spin-polarised): from 31 s to 1.8 min (both of those: bands at 461 k-points) on 16 vCPUs (Intel Xeon), summing to 16 min.", "BoltzTraP2, band interpolation and Boltzmann transport, 4 runs (12 atoms, 17 bands): from 37 s (148 irreducible k-points) to 1.9 min (1,009 irreducible k-points) on 4 vCPUs (AMD EPYC), summing to 5.2 min.", "BoltzTraP2, band interpolation and Boltzmann transport (12 atoms, 17 bands, 8,296 irreducible k-points): 3.2 min on 32 vCPUs (AMD EPYC).", "Together these used 9.2 vCPU-hours."]}}